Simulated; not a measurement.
{"formula": "KSrF4", "space_group": "I4_1/amd", "property": "plasma frequency and Fermi velocity", "method": {"name": "r²SCAN", "program": "The DFT code and BoltzTraP2 26.3.1", "known_error": "In our tests on 28 metals, its plasma frequencies missed the measured ones by 13% in the median and were mostly too high, most of all in the magnets Fe and FeSn, at 1.7 and 2.6 times the measured."}, "notes": ["BoltzTraP2 interpolated the bands from 13290 irreducible k-points. The sums over the Fermi surface are at 300 K, without spin–orbit coupling. The plasma frequency is Drude's, unscreened. All electrons are taken to have one mean free path λ, which isn't calculated. Correlations that make electrons heavier are left out.", "These are the figures of the magnetic order that is given, and can change much with that order.", "The remaining notes are on the crystal's structure and ground state.", "r²SCAN can give a metal moments that are too large, or that the real one lacks, and can choose the wrong order."], "caution": "Some of these results are doubtful; see the notes after them.", "values": {"plasma_frequency_eV": 1.56, "rms_fermi_velocity_1e5_m_per_s": 2.77, "resistivity_times_mean_free_path_1e-16_ohm_m2": 60.6, "lowest_plasma_frequency_eV": 0.16, "highest_plasma_frequency_eV": 2.69, "resistivity_times_mean_free_path_along_best_axis_1e-16_ohm_m2": 20.5, "resistivity_times_mean_free_path_along_worst_axis_1e-16_ohm_m2": null, "spin_polarisation_of_current_percent": -100}, "structure": {"origin_choice": 2, "cell": {"a": 6.369, "c": 10.152}, "sites": [["K", "4a", 0, 0.75, 0.125], ["Sr", "4b", 0, 0.25, 0.375], ["F", "16f", 0.2732, 0, 0]], "relaxed_in": "r²SCAN", "starting_structure": "a calculated one from the Alexandria database"}, "ground_state": {"method": "r²SCAN", "program": "dft", "energy_above_hull_meV_per_atom": 96, "magnetic_order": "ferromagnetic", "kind_of_order_is_decided_in_this_method": false}, "notes_on_the_results": {"notes": ["The plasma frequency is 0.16 eV in the ab plane and 2.69 along c, with a root mean square of 1.56.", "The resistivity times λ is 3200 × 10⁻¹⁶ Ω m² in the ab plane and 20.5 along c, with a harmonic mean of 60.6. A product of over 999 isn't given as a value, since it is only rough, and the k-mesh's noise can make it far too low.", "The mean plasma frequency is 0.00 eV for the majority spin and 1.56 eV for the minority spin, which add in squares. In these sums the two spins have 0.00 and 0.21 states per eV and atom. With one relaxation time, the current's spin polarisation is 100%, in favour of the minority spin.", "A plasma frequency under 0.2 eV may be mostly the k-mesh's noise.", "Its free electrons move almost only along one direction. Such a metal often opens a gap by a Peierls distortion, which needs a larger cell or less symmetry than the relaxation allows.", "The remaining notes are on the crystal's structure and ground state.", "The magnetic order is undecided, since the lowest states are too close to rank with confidence.", "The crystal's carriers and moments are those of holes in its anions' p bands. A functional without exact exchange spreads such holes too far, and so can a hybrid on the same symmetric structure. A real crystal would probably trap them, on single anions or in bonds between two, and not be a magnetic metal."]}, "run_times": {"this_property": ["r²SCAN single point with band energies, 36 runs (12 atoms, 432 k-points, spin-polarised): from 13 s (bands at 48 k-points) to 1.7 min (bands at 657 k-points) on 16 vCPUs, summing to 16 min.", "BoltzTraP2, band interpolation and Boltzmann transport, 5 runs (12 atoms, 4 bands): from 3 s (48 irreducible k-points) to 18 s (1,608 irreducible k-points) on 4 vCPUs (AMD EPYC), summing to 32 s.", "BoltzTraP2, band interpolation and Boltzmann transport, 2 runs (12 atoms, 4 bands): 96 s (4,641 irreducible k-points) and 14 min (13,290 irreducible k-points) on 32 vCPUs (AMD EPYC).", "Together these used 13 vCPU-hours."]}}